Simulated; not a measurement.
{"formula": "SrAs2O6", "space_group": "P6_3/mcm", "property": "Seebeck coefficient against doping and temperature", "of": {"carriers": "holes"}, "method": {"name": "Boltzmann equation at a constant relaxation time, on HSE06's bands with spin–orbit coupling, as our own script fitted them to its levels and r²SCAN's", "program": "The DFT code and BoltzTraP2 26.3.1", "known_error": "In our only tests with gaps over 1 eV in r²SCAN, on three oxides and TiCoSb, whose gaps reach 2.2 eV, it fell short of all 14 measured coefficients, typically by a third. Our checks add no k-points between the lines that a note describes, so a value can occasionally be off by several times what they show, above all where many bands cross near an edge, as in a supercell."}, "notes": ["Each mass is that of one parabolic band with as many holes and the same conductivity or Seebeck coefficient.", "The values without an axis are for grains of all orientations side by side.", "While one sign of carrier conducts, the coefficient depends on how the relaxation time changes with energy, and not on its length. The second set of values has scattering in proportion to the density of states, which in doped crystals missed measurements by more, nearly always falling short, and sometimes had the wrong sign.", "Doping only moves the Fermi level in the static crystal's bands, which is crude at 10²¹ per cm³. Phonon drag and polarons are left out, and whether the crystal can be so doped or so heated isn't calculated.", "The remaining notes are on the crystal's structure and ground state.", "The gap in r²SCAN is typically 20 to 30% too narrow, by our tests."], "caution": "Some of these results are doubtful; see the notes after them.", "structure": {"cell": {"a": 4.868, "c": 10.926}, "sites": [["Sr", "2a", 0, 0, 0.25], ["As", "4d", "1/3", "2/3", 0], ["O", "12k", 0.3826, 0, 0.0949]], "relaxed_in": "r²SCAN", "starting_structure": "a calculated one from the Materials Project"}, "values": {"net_doping_per_cm3": [1e+18, 1e+19, 1e+20, 1e+21], "seebeck_coefficient_microvolt_per_K": {"300 K": [783, 585, 388, 203], "600 K": [876, 678, 480, 284], "900 K": [912, 714, 515, 318]}, "seebeck_coefficient_with_scattering_by_density_of_states_microvolt_per_K": {"300 K": [672, 474, 279, 112], "600 K": [805, 607, 410, 221], "900 K": [875, 677, 479, 286]}, "seebeck_coefficient_by_axis_microvolt_per_K": {"a": {"300 K": [788, 590, 395, 221], "600 K": [905, 706, 508, 313], "900 K": [933, 735, 537, 338]}, "c": {"300 K": [779, 581, 384, 192], "600 K": [850, 652, 453, 256], "900 K": [887, 689, 491, 293]}}, "conductivity_over_relaxation_time_1e18_per_ohm_m_s": {"300 K": [0.0062, 0.062, 0.61, 5.5], "600 K": [0.0042, 0.042, 0.41, 4.0], "900 K": [0.0033, 0.033, 0.33, 3.2]}, "conductivity_over_relaxation_time_by_axis_1e18_per_ohm_m_s": {"a": {"300 K": [0.0037, 0.037, 0.37, 3.2], "600 K": [0.003, 0.03, 0.3, 2.9], "900 K": [0.0027, 0.027, 0.27, 2.6]}, "c": {"300 K": [0.011, 0.11, 1.1, 10], "600 K": [0.0065, 0.065, 0.65, 6.1], "900 K": [0.0046, 0.046, 0.45, 4.4]}}, "fermi_level_below_the_valence_band_top_eV": {"300 K": [-0.17, -0.11, -0.05, 0.02], "600 K": [-0.41, -0.29, -0.17, -0.05], "900 K": [-0.67, -0.49, -0.31, -0.13]}, "conductivity_mass_in_electron_masses": {"300 K": [4.5, 4.5, 4.6, 5.1], "600 K": [6.8, 6.8, 6.8, 7.1], "900 K": [8.5, 8.5, 8.6, 8.8]}, "seebeck_mass_in_electron_masses": {"300 K": [9.4, 9.4, 9.5, 9.8], "600 K": [9.7, 9.7, 9.7, 9.7], "900 K": [8.5, 8.5, 8.5, 8.4]}, "highest_power_factor_over_relaxation_time_1e10_W_per_m_K2_s": {"300 K": 23, "600 K": 32, "900 K": 32}, "doping_at_that_power_factor_per_cm3": {"300 K": 1e+21, "600 K": 1e+21, "900 K": 1e+21}, "seebeck_coefficient_at_that_power_factor_microvolt_per_K": {"300 K": 203, "600 K": 284, "900 K": 318}, "gap_of_these_bands_eV": 5.57}, "ground_state": {"method": "r²SCAN", "program": "dft", "energy_above_hull_meV_per_atom": 0, "magnetic_order": "none"}, "notes_on_the_results": {"notes": ["The bands are r²SCAN's, corrected by a fit to HSE06's own levels at 38 k-points. Near the edges the fit misses a point that is left out of it by about 6 meV, on average.", "The bands have a gap of 5.57 eV, against a gap of 4.39 eV in r²SCAN with spin–orbit coupling.", "Within 0.3 eV of their top, the valence bands have maxima at K (2 valleys), at a point near k = (0.2, 0.14, 0) (one valley, 0.03 eV lower), at a point near k = (0.43, 0.14, 0) (6 valleys, 0.10 eV lower), at a point near k = (0.13, 0.13, 0) (6 valleys, 0.11 eV lower) and further off at other points. Here k is in the reciprocal axes of the conventional cell. Valleys with a barrier of under 15 meV between them count as one. Where two bands cross, the interpolation can make the crossing look like a valley.", "The sums count the calculated bands' states within 1.2 eV of the band edges, with BoltzTraP2's limit on the Fermi function's argument (fd._FD_XMAX) set to 60. For the second set, our script finds the mean squared velocity at each energy in bins of 0.005 meV, on up to eight randomly shifted k-meshes.", "BoltzTraP2 interpolated the bands from 180 k-points that symmetry leaves distinct, and misses further points near the edges by about 2 meV. The crystal's lattice planes lie up to 10.9 Å apart, so each k-point near a band edge was put on a line of 16 across the zone, at right angles to those planes. As a check, the sums were repeated with lines of half as many, and with a Fourier series that is smoother from one line to the next, each time with other random shifts. That changes the given tables of Seebeck coefficients and conductivities by 5% or less, with a coefficient's size taken as at least 86 μV/K and at most 500.", "The highest power factor is sought among the dopings of 10¹⁷ to 10²¹ per cm³ that give the coefficient the carriers' own sign, and leave the Fermi level within 0.5 eV of the gap. At 300, 600 and 900 K it is still rising at one of those limits."]}, "run_times": {"this_property": ["r²SCAN+SOC single point with band energies, 3 runs (18 atoms, 75 k-points): from 13 s (bands at 8 k-points) to 51 s (bands at 84 k-points) on 16 vCPUs (Intel Xeon), summing to 91 s.", "Gaussian-process model of a hybrid's correction to the bands, 3 runs: 1 to 2 s each on 4 vCPUs (AMD EPYC), summing to 4 s.", "HSE06+SOC single point with band energies, 4 runs (18 atoms, 32 k-points, light settings): from 1.7 min (bands at 6 k-points) to 2.2 min (bands at 9 k-points) on 32 vCPUs (Intel Xeon), summing to 7.8 min.", "r²SCAN+SOC single point with band energies, 2 runs (18 atoms, 75 k-points): 2.5 min (bands at 61 k-points) and 2.6 min (bands at 60 k-points) on 16 vCPUs (Intel Xeon).", "BoltzTraP2, band interpolation and Boltzmann transport, 3 runs (18 atoms, 17 bands): from 35 s to 47 s (both of those: 180 irreducible k-points) on 4 vCPUs (AMD EPYC), summing to 2.0 min.", "BoltzTraP2, band interpolation and search for valleys (18 atoms, 17 bands, 65 irreducible k-points): 3 s on 4 vCPUs (AMD EPYC).", "Together these used 6.1 vCPU-hours."]}}